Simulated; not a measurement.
{"material": "amorphous SiO₂/largely crystalline HfO₂ with an oxide layer of 75% Li and 25% Sr", "family": "dipole layers between amorphous silica and largely crystalline hafnia", "design": {"dopant": "Sr", "codopant": "Li", "share": 75}, "added_cations_1e14_per_cm2": {"Li": 5.44, "Sr": 1.81}, "method": "Learned potentials made this structure. NEP89 quenched the two films, and PET-MAD relaxed them, and then, with every mass set to 25 u, melted the middle of the stack at 5000 K, held it at 3200 K for 4.5 ps, cooled it to 1400 K in 9 ps and then to 100 K, and relaxed it. r²SCAN at 500 eV (PAW, Γ point, dipole correction) then relaxed it for up to 12 steps, towards 0.12 eV/Å. Atoms tagged 0 stayed where the potentials put them, and those tagged 2 moved as one body. The undoped stacks' and crystalline oxides' values were calculated beforehand in the DFT code, with the same PAW files. A threshold shift is the vacuum step of a blank, which is the same stack with a layer of HfO₂, less this stack's.", "check_against_measurements": "This method missed its check: for six elements, differences between mean shifts were 0.32 V off, where 0.25 was allowed and predicting no change gives 0.44. That supports a large change's direction, and not its size. The other quantities are unchecked. No measured shift was compared for Li. Measured with Sr alone, in other stacks: the most negative of five caps of unknown dose (Kirsch et al., Applied Physics Letters, 2008), whose shifts were 0.25 to 0.6 V in size (Sivasubramani et al., VLSI Symposium 2007).", "limits": "There is no silicon channel, gate metal or fixed charge, and the layer was put at the interface by hand. The potentials have no explicit long-range electrostatics. PET-MAD's energies favour large dipoles more than r²SCAN's do, so it probably exaggerates differences between layers. The slab's free faces can set its gap. The melt's height is fixed by an assumed volume for each oxide, which the added thickness mostly repeats.", "note": "This is one small glass. Its step scatters from glass to glass by 0.6 to 1.2 V, depending on the layer, so only the mean of many is a prediction. A state's shares are as the DFT code divides it among the atoms, and another division would give other shares.", "zero_of_the_shifts": "The blank only adds HfO₂ to HfO₂, which should shift nothing, yet its vacuum step lies 0.26 ± 0.05 V from that of the stack with no layer, for an unknown cause. So the zero of these shifts is unsure by about that much, and those from the blank were mostly more negative than the measured ones.", "threshold_shift_of_all_cells_V": {"mean": -1.035, "standard_error": 0.076, "cells": 128, "mean_from_the_stack_with_no_layer": -0.77}, "r2SCAN": {"vacuum_step_hafnia_less_silica_eV": 0.088, "slab_gap_eV": 4.027, "highest_filled_state_shares": {"Si": 0.0, "O": 0.95, "Hf": 0.05, "Sr": 0.0, "Li": 0.0}, "lowest_empty_state_shares": {"Si": 0.19, "O": 0.67, "Hf": 0.03, "Sr": 0.03, "Li": 0.08}, "threshold_shift_V": -1.506, "largest_force_left_eV_per_angstrom": 0.104, "dopants": {"Li": {"effective_coordination_number": 2.94, "oxygen_bond_angstrom": 1.935, "share_of_its_oxygens_on_Si": 1.0, "share_of_its_oxygens_on_Hf": 0.27}, "Sr": {"effective_coordination_number": 5.08, "oxygen_bond_angstrom": 2.483, "share_of_its_oxygens_on_Si": 0.73, "share_of_its_oxygens_on_Hf": 0.55}}, "Si_O_Si_bridges": 40, "oxygens_on_one_Si": 16, "O_O_bonds": 0}, "structure_from_the_learned_potentials": {"cell_angstrom": [10.5, 10.5, 28.0], "elements": "Si O O Si Si Si Si O O Si Si O Si O O O O O O Si O O Si O O O O Si O Si O Si O O O O O O Si O O O Si O Si O Si Si O Si O Si Si O O Si O O O O O O O Si O Si O O O O O O O O O Hf Hf Hf O O O Hf O Hf O Hf O Hf Hf Hf O O O Hf O O Hf Hf O O Hf Hf O O O Hf O O Hf O O Hf O O O O O Hf Hf O O Hf O O Hf O O Hf Hf O O O O O O O O O O O Hf O O O Sr O O Li Li O O Li Li Li Sr O Li", "tags": "0001100000110101011101100110010111110111010011111000110111100100101010101212122222122221221121121121212111221112112121221122122221112112112111221111111111111", "positions_angstrom": [[0.76, 0.581, 6.013], [4.452, 4.374, 8.179], [8.65, 3.185, 6.902], [3.996, 4.749, 15.417], [2.315, 5.136, 10.937], [4.683, 7.5, 6.712], [5.706, 1.906, 6.105], [0.191, 9.733, 6.719], [2.17, 0.05, 5.36], [8.631, 1.666, 6.313], [6.564, 8.184, 12.99], [3.628, 4.134, 10.674], [9.533, 9.768, 7.862], [9.587, 2.762, 16.702], [4.379, 6.017, 6.099], [2.658, 5.908, 12.269], [1.183, 1.844, 6.938], [1.752, 0.19, 10.996], [0.999, 4.211, 10.95], [9.667, 4.112, 13.434], [5.341, 3.475, 5.841], [5.559, 10.299, 9.699], [9.348, 6.739, 15.178], [3.704, 10.429, 7.615], [3.813, 7.754, 8.068], [1.572, 1.837, 15.239], [5.977, 9.12, 11.799], [9.352, 4.511, 7.506], [2.787, 3.875, 6.202], [2.68, 0.589, 12.252], [4.206, 8.718, 5.722], [9.984, 3.781, 10.59], [10.09, 10.049, 9.396], [10.178, 7.814, 14.179], [9.598, 2.253, 10.71], [7.935, 8.287, 17.99], [7.197, 1.58, 5.562], [6.07, 8.797, 14.396], [3.593, 3.417, 9.227], [6.209, 6.646, 12.665], [8.646, 0.603, 7.555], [3.973, 1.853, 9.484], [1.56, 3.396, 7.149], [2.054, 3.38, 8.695], [2.996, 7.53, 9.482], [3.255, 6.156, 15.415], [9.563, 8.927, 13.092], [1.913, 2.929, 14.05], [1.686, 8.545, 9.549], [7.62, 7.162, 7.861], [9.89, 1.242, 5.32], [4.726, 0.668, 8.645], [5.712, 0.134, 11.34], [2.27, 2.084, 12.723], [8.622, 8.436, 7.858], [0.777, 9.52, 10.434], [7.159, 6.951, 9.383], [4.283, 0.666, 11.949], [5.418, 6.991, 16.953], [9.582, 4.357, 9.102], [0.354, 4.46, 6.87], [0.088, 8.875, 11.789], [4.675, 0.869, 5.385], [4.265, 4.461, 6.554], [8.178, 8.258, 12.634], [3.661, 10.243, 5.99], [2.26, 6.074, 9.588], [8.454, 5.859, 7.277], [4.039, 7.747, 10.644], [5.608, 1.663, 7.722], [10.132, 6.657, 16.559], [6.298, 7.531, 6.974], [2.903, 8.74, 15.937], [6.549, 1.516, 22.678], [4.569, 1.282, 15.522], [5.111, 1.515, 21.152], [6.247, 1.281, 17.072], [10.366, 5.01, 21.148], [6.223, 10.264, 20.865], [8.994, 5.009, 22.616], [3.697, 6.77, 20.673], [10.361, 1.514, 21.149], [0.766, 4.025, 13.799], [5.108, 8.516, 21.158], [3.695, 10.268, 20.67], [7.696, 10.263, 22.25], [8.955, 3.255, 20.665], [3.44, 7.348, 17.254], [7.699, 6.762, 22.251], [7.7, 3.26, 22.248], [5.617, 4.746, 15.159], [2.304, 6.049, 18.18], [3.738, 8.52, 22.63], [8.928, 1.205, 15.288], [10.117, 4.872, 19.039], [8.949, 6.765, 20.666], [3.825, 10.363, 18.611], [8.979, 10.074, 18.325], [1.297, 8.515, 22.677], [9.106, 5.325, 14.36], [2.446, 6.765, 22.255], [8.653, 3.268, 18.499], [6.232, 3.263, 20.857], [5.252, 9.914, 17.194], [10.217, 1.528, 19.026], [3.094, 4.387, 18.781], [0.983, 3.262, 20.857], [6.555, 5.011, 22.678], [0.782, 1.764, 17.36], [2.336, 0.372, 17.4], [7.812, 7.157, 15.383], [2.448, 3.262, 22.251], [2.027, 2.94, 18.191], [2.516, 10.102, 13.531], [0.975, 6.764, 20.864], [3.99, 8.43, 18.864], [0.973, 10.266, 20.864], [9.403, 6.717, 18.461], [2.444, 10.266, 22.254], [8.99, 8.515, 22.621], [7.884, 5.362, 18.082], [6.638, 8.55, 16.361], [3.739, 1.515, 22.626], [3.704, 3.261, 20.669], [6.063, 5.043, 17.373], [6.224, 6.766, 20.867], [1.302, 5.012, 22.677], [10.36, 8.515, 21.15], [5.115, 5.012, 21.154], [10.128, 0.131, 16.706], [6.811, 1.192, 11.752], [10.25, 8.538, 19.027], [8.946, 10.265, 20.663], [5.045, 5.01, 19.065], [4.989, 1.428, 18.91], [6.55, 8.514, 22.68], [7.7, 10.311, 16.411], [7.119, 1.926, 15.321], [1.297, 1.518, 22.679], [7.785, 1.236, 18.504], [3.001, 0.181, 15.462], [9.081, 2.648, 13.735], [3.743, 5.014, 22.622], [8.989, 1.509, 22.623], [5.596, 2.49, 13.628], [4.041, 4.196, 16.954], [9.365, 10.401, 13.705], [4.508, 6.39, 11.815], [5.747, 8.117, 9.998], [9.224, 4.565, 11.894], [3.323, 3.683, 14.385], [8.668, 1.542, 12.199], [6.862, 5.833, 14.266], [8.782, 1.227, 9.538], [2.187, 7.588, 13.799], [6.776, 3.214, 17.581], [7.625, 6.328, 11.08]]}, "structure_after_r2SCAN": {"cell_angstrom": [10.5, 10.5, 28.0], "elements": "Si O O Si Si Si Si O O Si Si O Si O O O O O O Si O O Si O O O O Si O Si O Si O O O O O O Si O O O Si O Si O Si Si O Si O Si Si O O Si O O O O O O O Si O Si O O O O O O O O O Hf Hf Hf O O O Hf O Hf O Hf O Hf Hf Hf O O O Hf O O Hf Hf O O Hf Hf O O O Hf O O Hf O O Hf O O O O O Hf Hf O O Hf O O Hf O O Hf Hf O O O O O O O O O O O Hf O O O Sr O O Li Li O O Li Li Li Sr O Li", "tags": "0001100000110101011101100110010111110111010011111000110111100100101010101212122222122221221121121121212111221112112121221122122221112112112111221111111111111", "positions_angstrom": [[0.76, 0.581, 6.013], [4.452, 4.374, 8.179], [8.65, 3.185, 6.902], [3.992, 4.738, 15.266], [2.333, 5.128, 10.914], [4.683, 7.5, 6.712], [5.706, 1.906, 6.105], [0.191, 9.733, 6.719], [2.17, 0.05, 5.36], [8.631, 1.666, 6.313], [6.588, 8.172, 12.914], [3.639, 4.122, 10.664], [9.533, 9.768, 7.862], [9.563, 2.73, 16.566], [4.379, 6.017, 6.099], [2.679, 5.91, 12.233], [1.183, 1.844, 6.938], [1.823, 0.165, 10.866], [1.01, 4.224, 10.914], [9.656, 4.085, 13.367], [5.341, 3.475, 5.841], [5.569, 10.282, 9.659], [9.339, 6.715, 15.069], [3.704, 10.429, 7.615], [3.813, 7.754, 8.068], [1.559, 1.824, 15.102], [6.0, 9.111, 11.728], [9.352, 4.511, 7.506], [2.787, 3.875, 6.202], [2.698, 0.595, 12.15], [4.206, 8.718, 5.722], [10.006, 3.768, 10.566], [10.088, 10.068, 9.378], [10.168, 7.787, 14.069], [9.658, 2.23, 10.668], [7.934, 8.25, 17.869], [7.197, 1.58, 5.562], [6.099, 8.819, 14.299], [3.595, 3.411, 9.222], [6.209, 6.643, 12.584], [8.646, 0.603, 7.555], [3.977, 1.851, 9.481], [1.56, 3.396, 7.149], [2.054, 3.38, 8.695], [2.972, 7.541, 9.462], [3.275, 6.157, 15.25], [9.56, 8.898, 12.991], [1.907, 2.918, 13.924], [1.63, 8.506, 9.455], [7.62, 7.162, 7.861], [9.89, 1.242, 5.32], [4.726, 0.668, 8.645], [5.739, 0.124, 11.292], [2.235, 2.084, 12.577], [8.622, 8.436, 7.858], [0.797, 9.517, 10.372], [7.148, 6.956, 9.375], [4.313, 0.67, 11.897], [5.423, 6.962, 16.805], [9.582, 4.357, 9.102], [0.354, 4.46, 6.87], [0.125, 8.875, 11.725], [4.675, 0.869, 5.385], [4.265, 4.461, 6.554], [8.195, 8.213, 12.494], [3.661, 10.243, 5.99], [2.297, 6.062, 9.562], [8.454, 5.859, 7.277], [3.972, 7.833, 10.646], [5.608, 1.663, 7.722], [10.131, 6.624, 16.438], [6.298, 7.531, 6.974], [2.877, 8.728, 15.814], [6.526, 1.473, 22.527], [4.543, 1.254, 15.38], [5.088, 1.472, 21.002], [6.244, 1.248, 16.972], [10.344, 4.967, 20.997], [6.2, 10.22, 20.715], [8.971, 4.966, 22.466], [3.675, 6.727, 20.522], [10.338, 1.471, 20.999], [0.755, 4.017, 13.705], [5.086, 8.473, 21.007], [3.673, 10.225, 20.519], [7.674, 10.22, 22.1], [8.933, 3.211, 20.514], [3.441, 7.324, 17.104], [7.676, 6.719, 22.1], [7.677, 3.216, 22.098], [5.613, 4.709, 15.017], [2.279, 6.038, 18.006], [3.715, 8.477, 22.479], [8.913, 1.173, 15.183], [10.102, 4.826, 18.884], [8.926, 6.721, 20.515], [3.808, 10.321, 18.476], [8.987, 10.048, 18.194], [1.274, 8.472, 22.527], [9.079, 5.295, 14.278], [2.424, 6.721, 22.104], [8.632, 3.251, 18.358], [6.209, 3.22, 20.706], [5.246, 9.885, 17.069], [10.222, 1.482, 18.882], [3.065, 4.388, 18.635], [0.96, 3.219, 20.706], [6.532, 4.968, 22.527], [0.772, 1.749, 17.23], [2.318, 0.363, 17.287], [7.81, 7.155, 15.252], [2.425, 3.219, 22.101], [2.015, 2.949, 18.014], [2.497, 10.114, 13.42], [0.953, 6.721, 20.714], [3.995, 8.385, 18.71], [0.951, 10.222, 20.713], [9.396, 6.683, 18.333], [2.421, 10.222, 22.103], [8.967, 8.471, 22.47], [7.868, 5.342, 17.938], [6.64, 8.527, 16.271], [3.716, 1.472, 22.476], [3.682, 3.218, 20.518], [6.05, 5.012, 17.241], [6.201, 6.722, 20.716], [1.28, 4.969, 22.527], [10.338, 8.472, 20.999], [5.093, 4.969, 21.003], [10.135, 0.101, 16.562], [6.855, 1.18, 11.658], [10.245, 8.508, 18.877], [8.923, 10.222, 20.513], [5.024, 4.974, 18.914], [4.963, 1.39, 18.766], [6.527, 8.47, 22.53], [7.708, 10.282, 16.315], [7.105, 1.881, 15.213], [1.274, 1.475, 22.528], [7.78, 1.209, 18.386], [2.976, 0.176, 15.354], [9.071, 2.622, 13.64], [3.72, 4.97, 22.472], [8.967, 1.466, 22.472], [5.619, 2.488, 13.536], [4.01, 4.198, 16.804], [9.332, 10.37, 13.583], [4.491, 6.452, 11.797], [5.716, 8.113, 9.983], [9.221, 4.554, 11.832], [3.318, 3.669, 14.237], [8.716, 1.485, 12.139], [6.86, 5.812, 14.167], [8.763, 1.23, 9.53], [2.171, 7.617, 13.701], [6.764, 3.187, 17.449], [7.658, 6.369, 11.075]]}, "run_times": ["melt and quench of 2 cells with the learned potential PET-MAD, 64 runs (157 atoms): 3,216 to 5,076 s each on 4 vCPUs (AMD EPYC).", "r²SCAN relaxation, 128 runs (157 atoms): 80 to 782 s each on 16 vCPUs (AMD EPYC, Intel Xeon).", "HSE06 single point, 4 runs (157 atoms): 375 to 654 s each on 16 vCPUs (AMD EPYC)."]}